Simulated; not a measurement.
{"molecule": "V(SiH3)3", "what": "The cross section and rate for the ionisation of tris(silyl)vanadium by electrons, with its polarisability, in the gas", "formula": "H9Si3V", "ligands": {"SiH3": "silyl"}, "about": "Each species is calculated as one molecule in vacuum, in its lowest form found. Molecules are chosen to fill series, and some have never been made.", "note": "V(SiH3)3 has 2 further V–H contacts at a bonding distance (1.96, 1.99 Å).", "series": ["The ions of M(SiH3)3, in the gas", "The ions of VX3, in the gas"], "method": {"structure": "The lowest form found of the neutral, a triplet, from starts that the learned potential OrbMol-v2 proposed. It was relaxed in ωB97X-D3(BJ), in PySCF.", "cross_section": "The binary-encounter-Bethe (BEB) model of Kim and Rudd (Phys. Rev. A 50, 3954), a formula with no fitted constant, on the binding and kinetic energies of Hartree–Fock orbitals from PySCF 2.15.1. Those are in def2-TZVP. The level with the largest share (87%) of the orbital that ωB97X-D3(BJ)'s ion lacks is moved to ωB97M-V's vertical ionisation energy, as is any that lies above that, and the others keep Hartree–Fock's energies, which are often too deep. The rates depend strongly on those levels, so they're rougher than the peak. It's the total over all the ions that a collision gives, but leaves out excitation followed by autoionisation. Orbitals of like energies are listed together. Atoms beyond Ne have that basis uncontracted, and SBKJC core potentials, after Huo and Kim (Chem. Phys. Lett. 319, 576). Ionisation from those cores is left out.", "on_G₀W₀'s_levels": "The same sum, on ωB97X-D3(BJ)'s orbitals in that basis, with their binding energies from PySCF's G₀W₀ (density-fitted, by analytic continuation), and with no level moved. Each estimates a band of the photoelectron spectrum, without spin–orbit coupling, though beyond about 20 eV a real band often breaks up into satellites. Levels that DFT puts deeper than 40 eV only keep DFT's energies, and are marked so. A level's make-up is Löwdin's, in the free atoms' orbitals. Each spin has levels of its own, which only roughly stand for the ion's multiplets.", "dipole_and_polarisability": "ωB97M-V without its VV10 term, in PySCF, with all electrons in x2c-TZVPPall and diffuse functions. The polarisability is the electronic part alone, from the dipole in small static fields."}, "checks_against_measurements": ["On 1 measured peak cross section of a transition metal's compound, BEB on Hartree–Fock's levels is off by 0.30 Å² (2.0%), but that is too few to judge. BEB on G₀W₀'s levels is off by 9.7%.", "The rates, and the cross sections away from the peak, aren't checked.", "On 23 measured first photoelectron bands of transition metals' compounds (mostly closed shells), G₀W₀ is off by a mean of 0.25 eV (2.6%) and at most 0.7 eV, which passes the limit of 5% that was set beforehand. Their deeper levels aren't checked.", "On 16 measured polarisabilities (of hydrides, halides, three metallocenes and OsO4), ωB97M-V is off by a mean of 0.31 Å³ (3.6%), which passes the limit of 6% that was set beforehand, as do its trends. It had no case like this one, so this counts as unchecked."], "doubts": ["Some of these results are doubtful; see the notes after them."], "vertical_ionisation_energy_eV": {"ωB97M-V": 7.17, "PBE0-D3(BJ)": 7.01, "r²SCAN-D4": 7.06, "B2GP-PLYP-D3(BJ)": 7.12, "CCSD(T)": 7.23}, "Hartree–Fock_orbitals_[binding_eV,kinetic_eV,electrons]": [[6.9, 30.1, 1, "moved to the ionisation energy"], [8.2, 19.8, 1], [8.5, 24.0, 1], [10.7, 17.9, 1], [11.3, 15.3, 1], [11.3, 56.9, 1], [11.6, 14.7, 1], [11.7, 48.0, 2], [11.9, 14.4, 1], [12.3, 76.8, 2], [13.4, 14.1, 2], [13.5, 30.7, 1], [13.8, 16.3, 1], [13.8, 33.3, 1], [14.1, 33.0, 1], [14.4, 15.3, 2], [18.0, 9.3, 2], [19.1, 12.5, 1], [19.5, 10.6, 1], [20.1, 8.7, 1], [20.5, 8.7, 1], [51.4, 73.2, 3], [57.8, 73.8, 3], [84.4, 40.5, 1], [89.6, 40.6, 1]], "BEB_cross_section_Å²": {"8 eV": 0.127, "10 eV": 0.868, "12 eV": 1.85, "15 eV": 4.35, "20 eV": 8.54, "30 eV": 14.0, "50 eV": 17.3, "70 eV": 17.4, "100 eV": 16.3, "200 eV": 12.3, "500 eV": 6.99, "1000 eV": 4.18}, "its_peak": {"eV": 61, "Å²": 17.5}, "BEB_rate_coefficient_for_Maxwellian_electrons_m³_per_s": {"kT = 2 eV": {"value": 1.1e-15, "with_the_methods'_highest_and_lowest_ionisation_energies": [1.1e-15, 1.2e-15]}, "kT = 3 eV": {"value": 6.5e-15, "with_the_methods'_highest_and_lowest_ionisation_energies": [6.5e-15, 6.7e-15]}, "kT = 5 eV": {"value": 3.4e-14, "with_the_methods'_highest_and_lowest_ionisation_energies": [3.4e-14, 3.4e-14]}, "kT = 10 eV": {"value": 1.5e-13, "with_the_methods'_highest_and_lowest_ionisation_energies": [1.5e-13, 1.5e-13]}}, "on_G₀W₀'s_levels": {"G₀W₀_levels_[binding_eV,kinetic_eV,electrons,make-up]": [[7.1, 58.3, 1, "60% V 3d, 21% Si 3p"], [7.7, 91.1, 2, "80% V 3d"], [7.9, 28.8, 1, "49% Si 3p, 22% V 3d"], [8.0, 87.9, 1, "80% V 3d"], [8.1, 41.6, 1, "39% Si 3p, 34% V 3d"], [10.5, 17.4, 2, "54% Si 3p, 30% H 1s"], [11.1, 14.9, 1, "60% H 1s, 37% Si 3p"], [11.1, 16.7, 1, "59% H 1s, 36% Si 3p"], [11.2, 15.0, 1, "48% Si 3p, 46% H 1s"], [11.3, 16.7, 1, "46% Si 3p, 46% H 1s"], [12.7, 14.2, 2, "55% H 1s, 41% Si 3p"], [12.8, 16.4, 3, "54% H 1s, 39% Si 3p"], [12.9, 18.6, 1, "55% H 1s, 36% Si 3p"], [13.4, 15.8, 2, "52% H 1s, 33% Si 3p"], [16.4, 9.5, 2, "49% Si 3s, 42% H 1s"], [17.5, 11.0, 2, "46% Si 3s, 43% H 1s"], [18.2, 8.6, 2, "52% Si 3s, 35% H 1s"], [46.1, 72.9, 3, "99% V 3p", "DFT's"], [48.4, 73.4, 3, "99% V 3p", "DFT's"], [73.7, 40.2, 1, "96% V 3s", "DFT's"], [75.7, 40.4, 1, "96% V 3s", "DFT's"]], "BEB_cross_section_Å²": {"8 eV": 0.129, "10 eV": 1.09, "12 eV": 2.48, "15 eV": 5.72, "20 eV": 10.8, "30 eV": 16.8, "50 eV": 20.2, "70 eV": 20.2, "100 eV": 18.8, "200 eV": 14.1, "500 eV": 8.0, "1000 eV": 4.78}, "its_peak": {"eV": 59, "Å²": 20.4}, "BEB_rate_coefficient_for_Maxwellian_electrons_m³_per_s": {"kT = 2 eV": 1.4e-15, "kT = 3 eV": 8.4e-15, "kT = 5 eV": 4.2e-14, "kT = 10 eV": 1.8e-13}, "agreement": "Its first level, at 7.08 eV, is 1% below ωB97M-V's vertical ionisation energy. Its peak is 16% above that on Hartree–Fock's levels, and its rate at kT = 3 eV is 28% above theirs."}, "in_ωB97M-V": {"dipole_moment_D": 4.25, "mean_polarisability_Å³": 19.6}, "atoms_in_ωB97X-D3(BJ)_Å": "V 0.000 0.000 0.000; Si -0.647 -0.419 2.106; H 0.017 0.004 3.367; H -1.189 0.866 1.300; H -1.885 -1.149 2.519; Si 0.631 -2.177 0.099; H -0.162 -3.352 -0.371; H 0.879 -1.292 -1.226; H 1.941 -2.686 0.571; Si 2.078 0.667 1.215; H 2.804 -0.410 1.963; H 3.109 1.204 0.258; H 1.909 1.766 2.222", "notes_on_the_results": {"doubts": ["In the reference determinant of B2GP-PLYP-D3(BJ), V(SiH3)3 is a mixture of spins (⟨S²⟩ is 2.18, against 2.00 for a pure triplet), which makes B2GP-PLYP-D3(BJ) less sure."]}, "run_times": ["ωB97X-D3(BJ) relaxations of a neutral species, with its vibrations, and its single points in four functionals and with spin–orbit coupling, and its ions at that structure, its Hartree–Fock orbitals and its dipole in small fields, in PySCF (13 atoms): 2,765 s on 4 vCPUs (AMD EPYC).", "ωB97X-D3(BJ) single points of a neutral and its cation, with the neutral's Hartree–Fock orbitals and G0W0 levels, in PySCF (13 atoms): 184 s on 4 vCPUs (AMD EPYC)."]}